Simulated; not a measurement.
{"formula": "Cs2Sc2Sb2O7", "space_group": "P-3m1", "property": "Mössbauer parameters", "of": {"nucleus": "121Sb"}, "method": {"name": "r²SCAN", "program": "dft", "known_error": "In our tests its isomer shifts missed 16 measured ones by 0.5 mm/s on average, and its quadrupole couplings missed 83 measured ones of various elements, three of them Sb's, by 10% in the median."}, "notes": ["The parameters are for atoms at rest. Velocities are for the γ ray of 37.13 keV. The coupling is eQVzz, for the ground level's tabulated quadrupole moment Q of −543 mb (Stone, IAEA, INDC(NDS)-0833, 2021).", "The isomer shift is against InSb, from the density at the nucleus by a straight line that is fitted to the measured shifts of 16 sites. In our tests that line put InSb itself at +0.47 mm/s, and not at zero. How well it ranks similar crystals hasn't been tested.", "Spin–orbit coupling is left out, which can move the gradients at and beside Sb. In our tests it moved some heavy elements' by next to nothing, and Bi's in Bi₂Se₃ by over half.", "The remaining notes are on the crystal's structure and ground state.", "The gap in r²SCAN is typically 20 to 30% too narrow, by our tests."], "values": {"sites": {"Sb": {"isomer_shift_mm_per_s": -1.01, "quadrupole_coupling_mm_per_s": 14.52, "Vzz_1e21_V_per_m2": -33.1, "asymmetry": 0, "Vzz_axis": "along c"}}}, "structure": {"cell": {"a": 6.16, "c": 8.994}, "sites": [["Cs", "2d", "1/3", "2/3", 0.4033], ["Sc", "2c", 0, 0, 0.211], ["Sb", "2d", "1/3", "2/3", 0.831], ["O", "1a", 0, 0, 0], ["O", "6i", 0.1775, 0.8225, 0.7169]], "relaxed_in": "r²SCAN", "starting_structure": "a calculated one from the Open Quantum Materials Database"}, "ground_state": {"method": "r²SCAN", "program": "dft", "energy_above_hull_meV_per_atom": 61, "magnetic_order": "none"}, "notes_on_the_results": {"notes": ["By Löwdin's projections, Sb's valence shell holds 1.59 s and 2.03 p electrons, of which the p orbital along the axis of Vzz holds 0.95 electrons, and the two across it 0.54 each on average. These counts move charge from anions to cations, so they compare only between sites with like neighbours, and to about 0.03 electron. In our tests such counts followed large changes of a gradient, but not always those of about 10%. In a few test crystals an s electron was worth about −19 mm/s of shift, and a p electron +1."]}, "run_times": {"this_property": ["r²SCAN single point with electric field gradients (13 atoms, 144 k-points): 22 s on 4 vCPUs (Intel Xeon).", "r²SCAN single point (13 atoms, 144 k-points): 27 s on 4 vCPUs (Intel Xeon).", "Together these used 3.3 vCPU-minutes."]}}